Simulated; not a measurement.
{"formula": "BaCa(CO3)2", "space_group": "P321", "property": "point defect", "of": {"defect": "Ba on Ca's site"}, "method": {"name": "HSE06 supercell at one k-point, with the atoms held where r²SCAN left them after a search in PBEsol, and corrected for its size", "program": "VASP 6.6.1, with our DFT code for the band gap and the permittivities, and pydefect 0.10.1 for the correction"}, "notes": ["Charges from +2 to −2 were calculated, in a supercell of 90 atoms whose images lie 10.6 Å apart. There, at one mean-value k-point, away from Γ, VASP relaxed 16 defect structures with PBEsol, and then, with r²SCAN, the best at each charge that the defect held. A relaxation stops, often at its first step in the second functional, once it is predicted to gain under 4 meV more in the first or 8 meV in the second, and that gain is counted. One that runs out of steps may have up to 50 meV left. The size correction (after Kumagai and Oba) uses a static permittivity of 7.0 to 7.9 by axis.", "An electron that might trap itself beside it wasn't sought.", "The remaining notes are on the crystal's structure and ground state.", "The gap in r²SCAN is typically 20 to 30% too narrow, by our tests."], "caution": "Some of these results are doubtful; see the notes after them.", "values": {"stable_charges": null, "transition_levels": null}, "structure": {"cell": {"a": 8.69, "c": 6.125}, "sites": [["Ba", "3e", 0.3122, 0, 0], ["Ca", "3f", 0.6387, 0, 0.5], ["C", "2c", 0, 0, 0.2656], ["C", "2d", "1/3", "2/3", 0.1833], ["C", "2d", "1/3", "2/3", 0.6439], ["O", "6g", 0.0051, 0.8547, 0.2593], ["O", "6g", 0.1791, 0.6539, 0.1807], ["O", "6g", 0.1902, 0.5139, 0.6401]], "relaxed_in": "r²SCAN", "starting_structure": "a measured one from the Crystallography Open Database"}, "ground_state": {"method": "r²SCAN", "program": "our DFT code", "energy_above_hull_meV_per_atom": 0, "magnetic_order": "none"}, "notes_on_the_results": {"notes": ["VASP then ran HSE06 on four of the defect's structures and on the perfect cell, with the atoms held. Those are the states that were stable in r²SCAN or might become so, and the hybrid hasn't tested any other charge. The valence-band top is the perfect cell's highest level, moved by r²SCAN's step from its k-point to the true top, and the gap of 6.1 eV is HSE06's by our DFT code.", "Its levels in HSE06 aren't settled, since the study in r²SCAN, with self-interaction taken out, traps a hole on it, and the hybrid binds it less than that study does, and by under 0.6 eV if at all, on a structure from that study.", "Counting from the valence-band top, the study from r²SCAN's energies, in the same gap, has (+1/0) at 0.89 eV; (0/−2) at 4.49 eV. That study's energy at a charge of +1 isn't plain r²SCAN's, whose self-interaction tends to spread a carrier. The trapped hole's energy is taken from its orbital, as calculated in the same structure without that carrier. Not all of that study's levels are settled.", "These further numbers aren't settled. A state at a charge of +1 isn't counted, since some of the charge is in a band. If it is counted, then by HSE06's own states, at +1, 0, −1 and −2, (+1/0) lies 0.10 eV inside the valence band, and (0/−2) lies 1.52 eV below the conduction-band bottom. The energy of so spread a hole depends on the cell. At its one k-point, the perfect crystal's highest filled level lies 0.12 eV below the valence-band top, and the hole gains up to 0.11 eV by exchange with itself.", "Another form of this crystal is 3 meV per atom lower, so this one may be unstable to a distortion that this supercell can't hold."], "on_the_method": {"known_error": "This sort of defect wasn't checked systematically, but donors' levels deeper than 0.1 eV were 0.3 eV from measured ones on average, and anion vacancies' 0.5 eV."}}, "run_times": {"this_property": ["Our DFT code, r²SCAN single point (30 atoms, 36 k-points): 22 s on 4 vCPUs (AMD EPYC).", "Our DFT code, HSE06 single point (30 atoms, 18 k-points): 71 s on 16 vCPUs (AMD EPYC).", "Our DFT code, r²SCAN single point with band energies (30 atoms, 60 k-points, bands at 4 k-points): 23 s on 4 vCPUs (AMD EPYC).", "Our DFT code, r²SCAN DFPT Γ-point phonons, permittivity and Born charges with their ground state (30 atoms, 36 k-points, further k-points of its own for the field's response): 93 s on 16 vCPUs (AMD EPYC).", "pydefect, finite-size charge corrections, 24 runs: 2 to 5 s each on 4 vCPUs, summing to 55 s.", "Its runs, timed or not, include those on the perfect crystal, and the semilocal search for the defect's structures."]}}